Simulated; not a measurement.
{"material": "amorphous Sb₃₆As₁₄Se₅₀", "family": "infrared chalcogenide glasses", "design": {"base": "Se", "second": "Sb", "second_percent": 36, "third": "As", "third_percent": 14, "fourth": null, "fourth_percent": 0}, "nominal_atomic_percent": {"As": 14.0, "Sb": 36.0, "Se": 50.0}, "method": "One cell of this glass, which learned potentials quenched from the melt and DFT then relaxed. One cell's values scatter about the glass's. The melts were cooled under a load, which was chosen to bring six trial glasses near their measured densities. So fast a quench leaves more disorder than a real glass has, and the composition may really crystallise or unmix. VASP then calculated the cells in r²SCAN+rVV10 at one k-point, without spin. A cell counts as relaxed if no force is over 0.15 eV/Å. A learned potential proposes how the ions follow a strain or a field, and directions in which it slides are pinned. That can leave one cell's modulus a fifth too high. The moduli are Voigt's averages, an upper bound. Neighbours are counted within 0.4 Å of the sum of their covalent radii but not across four-membered rings, and their means are over the atoms. The mean bond length averages each kind of bond's median. The formation energy is from the elements' crystals and molecules, whose runs had their own cutoff and k-meshes, with no correction. The electrons' responses are plain r²SCAN's. The spectrum is of independent electrons on a finer mesh, with the empty bands raised by HSE06's shift. Tauc's line is fitted where α is 100,000 to 400,000 per cm. The index is at 1550 nm, from that spectrum alone. The index leaves out the defects' absorption, below the Tauc gap or under 0.25 eV in r²SCAN. A nearly gapless cell's index can be a fifth from the others'.", "check_against_measurements": {"summary": "Against measurements on chalcogenide films and glasses, this method's mean error, and its root-mean-square error in a change, were: density 3% low and 4% (32 cases, and 1 with no value); Young's modulus 14% low and 20% (32 cases); index 7% high and 11% (18 cases); dielectric constant κ 4% high and 24% (8 cases, and 2 with no value); Tauc gap 22% low and 29% (27 cases). Over amorphous materials of all sorts, they were 1% high and 2% for 50 bond lengths, and 1% high and 13% for 53 coordination numbers. Between like materials the Tauc gap did no better than predicting no change. There were too few cases to judge dielectric constant κ. No formation energy or thermal conductivity was compared.", "properties": {"density": {"bar": "met", "least_change_taken_as_resolved": "10%"}, "Young's modulus": {"bar": "missed, with an error in a change of 20%, against a bar of 13% and 44% for predicting no change", "least_change_taken_as_resolved": "22%"}, "refractive index": {"bar": "missed, with an error in a change of 11%, against a bar of 3.5% and 22% for predicting no change", "least_change_taken_as_resolved": "13%"}, "mean bond length": {"bar": "missed, with an error in a change of 2.7% among films, against a bar of 2% and 22% for predicting no change", "least_change_taken_as_resolved": "4%"}, "mean coordination number": {"bar": "missed, with an error in a change of 13% (15% among films), against a bar of 10% and 69% for predicting no change", "least_change_taken_as_resolved": "17%"}}, "failed": {"Tauc gap, between like materials": "an error in a change of 29%, against a bar of 9% and 24% for predicting no change"}}, "atoms_in_the_cell": {"As": 14, "Sb": 36, "Se": 50}, "density_g_per_cm3": 5.174, "youngs_modulus_gpa": 18.135, "mean_coordination": 2.6, "mean_bond_length_angstrom": 2.626, "formation_energy_ev_per_atom": -0.115, "static_dielectric_constant": 24.977, "refractive_index": 3.521, "tauc_gap_ev": 1.09, "bulk_modulus_gpa": 15.489, "shear_modulus_gpa": 6.949, "electronic_dielectric_constant": 11.29, "hse06_gap_between_levels_at_gamma_ev": 1.322, "failures": [], "structure_from_the_learned_potential": {"cubic_cell_side_angstrom": 14.349, "positions_angstrom": {"As": [[3.972, 13.561, 7.354], [5.102, 6.29, 12.769], [12.8, 8.373, 7.837], [7.624, 9.69, 8.395], [0.041, 10.231, 8.062], [9.79, 4.026, 1.975], [5.108, 12.679, 9.401], [10.392, 6.359, 1.895], [13.968, 10.768, 10.409], [10.372, 10.856, 7.958], [3.967, 9.689, 7.703], [0.967, 8.986, 11.435], [2.323, 7.877, 7.806], [5.613, 8.331, 8.939]], "Sb": [[7.272, 10.952, 0.806], [4.489, 1.838, 2.241], [3.278, 11.384, 4.402], [8.511, 14.089, 12.721], [9.373, 6.496, 5.76], [12.526, 6.696, 0.309], [6.981, 4.823, 10.787], [4.515, 7.866, 1.492], [7.403, 3.756, 3.62], [3.699, 2.228, 10.625], [3.996, 5.956, 6.622], [10.695, 5.263, 10.525], [0.823, 9.963, 14.016], [3.68, 12.948, 0.497], [1.697, 4.941, 3.476], [11.513, 10.355, 1.291], [8.665, 7.283, 0.108], [11.24, 9.109, 9.894], [9.987, 2.852, 13.961], [12.542, 1.827, 8.26], [1.06, 13.149, 10.247], [14.183, 6.292, 8.881], [1.314, 1.97, 6.375], [0.297, 2.696, 0.526], [8.5, 12.907, 6.361], [12.634, 1.673, 11.667], [0.039, 13.098, 1.837], [3.331, 6.445, 10.742], [3.166, 4.87, 14.099], [9.909, 13.836, 1.933], [1.434, 7.905, 5.226], [6.739, 2.192, 7.016], [12.249, 8.58, 4.896], [11.283, 3.01, 4.004], [12.625, 12.083, 7.145], [9.738, 12.385, 10.031]], "Se": [[0.405, 0.763, 12.654], [12.024, 4.879, 8.298], [2.135, 7.023, 0.869], [9.856, 0.815, 4.12], [9.811, 9.162, 4.774], [6.368, 6.903, 7.182], [10.741, 8.397, 13.364], [13.231, 1.172, 5.827], [11.177, 0.036, 13.081], [7.952, 12.377, 2.887], [0.958, 10.353, 4.574], [1.637, 13.228, 7.614], [3.565, 1.211, 14.22], [9.032, 3.39, 9.857], [7.634, 6.331, 3.771], [11.847, 6.033, 4.946], [13.263, 8.556, 2.067], [6.646, 0.21, 5.399], [8.029, 1.062, 0.636], [1.739, 4.693, 11.901], [0.631, 2.442, 8.894], [4.138, 10.424, 1.994], [13.152, 1.063, 1.941], [13.74, 4.686, 2.25], [2.27, 11.836, 12.914], [12.659, 3.774, 13.294], [8.6, 5.056, 13.072], [3.619, 10.806, 9.833], [2.051, 2.372, 3.119], [5.304, 3.509, 5.322], [8.682, 14.278, 8.569], [5.91, 12.48, 13.559], [0.878, 4.553, 5.957], [12.955, 11.345, 13.706], [12.423, 12.11, 3.207], [9.399, 3.648, 5.851], [9.352, 7.252, 9.527], [5.483, 4.146, 1.67], [5.867, 2.821, 12.011], [3.907, 7.786, 4.515], [4.857, 8.613, 13.281], [4.411, 4.622, 9.189], [4.052, 13.933, 11.145], [12.8, 13.62, 9.318], [4.202, 1.56, 8.006], [6.578, 11.21, 6.811], [2.01, 13.56, 3.711], [9.279, 11.753, 13.63], [7.735, 10.775, 10.517], [13.619, 7.237, 11.325]]}}, "structure_relaxed_by_dft": {"cubic_cell_side_angstrom": 14.439, "positions_angstrom": {"As": [[3.98, 13.872, 7.321], [4.915, 6.115, 12.747], [12.892, 8.429, 8.092], [7.634, 9.802, 8.313], [14.428, 10.367, 8.181], [9.985, 3.988, 2.039], [5.123, 12.895, 9.33], [10.525, 6.352, 1.899], [13.944, 11.264, 10.436], [10.328, 10.907, 7.958], [4.073, 9.745, 7.62], [1.165, 9.708, 11.36], [2.322, 8.039, 7.806], [5.628, 8.429, 8.994]], "Sb": [[7.349, 10.943, 0.66], [4.599, 2.038, 2.329], [3.475, 11.24, 4.302], [8.401, 14.03, 12.833], [9.419, 6.463, 5.858], [12.67, 6.633, 0.292], [7.061, 4.695, 10.924], [4.601, 7.786, 1.741], [7.565, 3.783, 3.691], [3.703, 2.058, 10.744], [3.93, 5.935, 6.865], [10.656, 5.545, 11.06], [0.996, 10.207, 14.064], [4.196, 13.307, 0.841], [1.636, 4.797, 3.541], [11.641, 10.215, 1.324], [8.81, 7.352, 0.114], [11.099, 9.233, 9.921], [9.926, 2.751, 14.032], [12.622, 1.742, 7.787], [0.831, 13.617, 9.85], [14.42, 6.557, 9.37], [1.44, 1.854, 6.237], [0.307, 2.356, 0.25], [8.575, 13.14, 6.271], [12.536, 1.791, 11.504], [0.218, 12.763, 1.895], [2.97, 6.515, 10.941], [3.007, 4.922, 14.295], [10.033, 13.71, 2.089], [1.488, 7.958, 5.208], [7.013, 2.41, 7.062], [12.378, 9.14, 5.404], [11.77, 3.372, 3.963], [12.566, 11.727, 6.769], [9.838, 12.535, 9.998]], "Se": [[0.299, 0.844, 12.403], [12.574, 4.771, 9.478], [2.182, 7.121, 1.003], [10.071, 0.783, 4.082], [9.841, 9.09, 5.163], [6.343, 6.808, 7.359], [10.952, 8.183, 13.288], [13.53, 0.888, 5.519], [11.074, 0.293, 13.174], [7.803, 12.399, 2.773], [1.032, 10.411, 4.542], [1.676, 13.183, 7.361], [3.738, 1.27, 14.368], [9.332, 3.502, 10.168], [7.76, 6.376, 3.796], [11.791, 5.871, 4.963], [13.503, 8.543, 1.97], [6.744, 0.386, 5.467], [8.04, 1.017, 0.577], [1.418, 4.817, 12.172], [0.547, 2.362, 8.687], [4.136, 10.394, 1.872], [13.439, 0.613, 1.735], [13.8, 4.459, 2.25], [1.917, 12.757, 13.978], [12.651, 3.606, 13.512], [8.171, 5.067, 13.404], [3.698, 10.968, 9.69], [2.088, 2.282, 3.092], [5.419, 3.607, 5.42], [8.822, 0.006, 8.524], [5.881, 12.391, 13.427], [0.762, 4.411, 5.955], [13.135, 11.451, 13.907], [12.069, 11.96, 3.231], [9.223, 3.5, 5.889], [9.451, 7.244, 9.45], [5.321, 4.418, 1.792], [6.209, 2.328, 11.514], [3.989, 7.891, 4.592], [5.155, 8.328, 13.496], [3.967, 4.764, 9.34], [3.816, 13.896, 11.15], [12.664, 13.969, 9.235], [4.071, 1.716, 8.122], [6.571, 11.455, 6.876], [2.393, 13.492, 3.493], [9.398, 11.75, 13.686], [7.823, 10.875, 10.474], [13.914, 7.961, 11.575]]}}, "run_times": ["melt and quench on a learned NEP in LAMMPS, and an anneal on PET-MAD-S 1.6, 6 runs (100 atoms): 778 to 1,919 s each on 4 vCPUs (AMD EPYC).", "r²SCAN+rVV10 relaxation in VASP, 6 runs (100 atoms): 791 to 2,071 s each on 16 vCPUs (AMD EPYC, Intel Xeon).", "r²SCAN response to a field in VASP, 4 runs (100 atoms): 1,607 to 2,689 s each on 16 vCPUs (AMD EPYC, Intel Xeon).", "r²SCAN+rVV10 force constants in VASP, 4 runs (100 atoms): 552 to 750 s each on 16 vCPUs (AMD EPYC).", "r²SCAN+rVV10 elastic constants in VASP, 6 runs (100 atoms): 671 to 828 s each on 16 vCPUs (AMD EPYC, Intel Xeon).", "HSE06 levels in VASP, 4 runs (100 atoms): 186 to 488 s each on 16 vCPUs (AMD EPYC, Intel Xeon).", "r²SCAN optical spectrum in VASP, 4 runs (100 atoms): 335 to 678 s each on 16 vCPUs (AMD EPYC, Intel Xeon)."]}